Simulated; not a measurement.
{"formula": "NiPt2F8", "space_group": "C2/m", "property": "a calculation that gave no result", "of": {"calculation": "a fit to the energies of spin orders", "settings": {"transition": "Néel"}}, "method": {"name": "a fit to the energies of spin orders, for the crystal as relaxed in r²SCAN+U (U = 2.4 eV on Ni)", "program": "The DFT code for the ground state"}, "notes": ["The remaining notes are on the crystal's structure and ground state.", "The magnetic orders were compared without spin–orbit coupling, which is strong on Pt, and can change which is lowest.", "r²SCAN+U can choose the wrong magnetic order, or give one to a crystal that really has none."], "caution": "The crystal's structure or ground state is in some doubt; see the notes after the results.", "structure": {"cell": {"a": 8.979, "b": 6.615, "c": 4.713, "beta": 95.99}, "sites": [["Ni", "2a", 0, 0, 0], ["Pt", "4i", 0.374, 0, 0.7487], ["F", "4i", 0.1567, 0, 0.7387], ["F", "4i", 0.4033, 0, 0.2537], ["F", "8j", 0.1234, 0.2036, 0.242]], "relaxed_in": "r²SCAN+U (U = 2.4 eV on Ni)", "starting_structure": "a calculated one from the Alexandria database"}, "ground_state": {"method": "r²SCAN+U", "program": "dft", "energy_above_hull_meV_per_atom": 111, "magnetic_order": "antiferromagnetic"}, "notes_on_the_results": {"notes": ["The calculation in r²SCAN+U (U = 2.4 eV on Ni) gave no ordering temperature. The couplings were to be fitted to the energies of collinear orders. 15 runs were made, in cells of up to 22 atoms, of which 9 are left out, for moments that changed their sizes or directions. The k-meshes have 32 to 36 points. The order's distortion, which is averaged out of the structure, is left out of these runs too. It lowers the calculated order, so the model can understate that order's stability and its ordering temperature. That leaves too few to fix the couplings, so there are no values. Spins that turn over or change size with their order don't follow a Heisenberg model.", "The remaining notes are on the crystal's structure and ground state.", "Started from a learned potential's guess instead, DFT relaxes the crystal into another form, with space group C2/m and 13.61 Å³ per atom, which is 103 meV per atom lower, and which the energy above the hull doesn't count.", "In its magnetic order, a distortion strains the crystal by up to 0.3%, which is averaged out in the structure that is given.", "The crystal has moments on Pt, which has no U, and in our tests on such compounds the gap in r²SCAN+U was typically a third of HSE06's."]}, "run_times": {"this_calculation": ["r²SCAN+U single point, 3 runs (22 atoms, 36 k-points, spin-polarised): 10 to 36 s each on 16 vCPUs (AMD EPYC), summing to 56 s.", "r²SCAN+U single point, 12 runs (spin-polarised): from 12 s (11 atoms, 64 k-points) to 26 s (22 atoms, 32 k-points) on 4 vCPUs (AMD EPYC), summing to 3.8 min.", "Together these used 30 vCPU-minutes."]}}